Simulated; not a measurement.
{"material": "amorphous Ti₀.₉Y₀.₁O₁.₁₉N₀.₅₁ on SiGe₃", "family": "amorphous insulators on silicon, germanium and other cubic channels", "design": {"channel": "SiGe3", "host": "Ti", "guest": "Y", "share": 0.1, "nitrogen": 0.3}, "what": "band alignment of amorphous Ti₀.₉Y₀.₁O₁.₁₉N₀.₅₁ and SiGe₃(001), as the mean of 10 stacks", "method": "A stack is periodic, with two abrupt interfaces on SiGe₃(001), and has no native oxide, interlayer or hydrogen. No fixed charge is added. The insulator has just enough extra anions to take the electrons of the faces' cut bonds. The channel is an unstrained, ordered cell of eight atoms, and not a random alloy. The insulator was melted and quenched between the faces by the learned potential PET-MAD, with every mass set to 25 u, under restraints that keep the channel whole, its back bonds free of anions, the anions apart and the film unpolarised. Then r²SCAN relaxed it for up to about eight steps at one k-point, with the channel's inner planes held, and lined up the two sides by the potentials at their atoms. The insulator's edges are medians over 6 cells of the glass alone, which PET-MAD quenched and r²SCAN relaxed. They are from PBE0 with 1/ε∞ of exact exchange, in one snapshot of PET-MAD's zero-point and 300 K vibrations. The channel's edges are HSE06's at r²SCAN's lattice, with the valence edge raised as spin–orbit coupling raises r²SCAN's. The code is our DFT code, but for the channel's lattice and spin–orbit shift and the glass's ε∞, which are VASP's. VASP is version 6.6.1, in our patched build r9 for the channel, and our patched build r10 for the permittivity. Stacks and cells of the glass are tested by their structures, with limits of our own, and those that fail are left out of the means. A stack fails if no chain of bonds leads through its insulator, if it holds a molecule of N₂, or if it partly crystallised. A cell of the glass fails for either of the last two reasons, and also counts as partly crystallised if neighbouring cations' bond-order vectors q₆ overlap by over 0.5 on average. One with a bond between two anions is also run in r²SCAN on 2×2×2 k-points, and fails unless it has a gap of at least 0.5 eV there. Any that fail several tests are counted under only one. The method's own check against measurements was made without these tests. In 3 of the 6 cells of the glass that count, the conduction edge passes over a different number of empty levels in the snapshot than at rest, so its shift with the vibrations is partly a change of level. PET-MAD gives forces in two ways, as the gradient of its energy and by a quicker direct prediction, which needn't agree with it. The glass alone was quenched with the gradient. The stacks, and the glasses in the method's own check against measurements, were quenched with the direct forces. On average, the middles of the stacks' films are 94% as dense as the glass. In 1 of the 10 stacks that count, the film has a bond between two anions. In 3 of the 10 stacks that count, the potential bends inside the channel as if that had lost electrons to the film. The optical permittivity is from r²SCAN in VASP.", "check_against_measurements": {"summary": "This method failed its check, against internal photoemission from one group on 12 channels and photoemission from seven groups on silicon. Between channels, a change in the insulator's conduction edge over the channel's valence edge was 0.68 eV off (root mean square), where 0.5 was allowed and predicting no change gives 0.70. A change of insulator was 0.69 eV off for electrons, against 0.64, and 0.87 for holes, against 0.92. Without silica, both were about twice as far off as predicting no change. Against internal photoemission, the conduction edges of insulators other than silica lay 0.5 eV too low on silicon, on average, and 0.5 eV too high on germanium. Barriers for holes were 0.7 eV too high on average, and Al₂O₃'s and HfO₂'s on silicon 0.9 to 2.3 eV too high. Nine of the alloy channels weren't compared, SiGe among them. The channel's gap, which the barrier for electrons subtracts, is unchecked, as are the density, the permittivity and the bonds.", "properties": {}}, "caveats": ["The potential feels no long-range field, and it sets where the ions near the interface end up, and so the interface's dipole. Melting eight pairs again in r²SCAN moved their mean barriers by up to 0.7 eV, and the standard errors leave that out.", "A stack has a gap if r²SCAN gives it over 0.3 eV at its one k-point. The others are averaged in, and the mean is unsound if they are the majority.", "By our own rule, a cell is partly crystallised if its cations' strongest Bragg peak is over half a perfect crystal's. Glassy ones have 0.15 to 0.4 of it, and some lie between.", "The hybrid's gaps of these glasses can miss those of real films by about 2 eV either way. Silica's is 9.9 eV against a measured 8.9 (Afanas'ev and Stesmans, 2000)."], "percent_of_stacks_with_a_gap": 70.0, "channel_gap_ev": 0.817, "values": {"electron_barrier_ev": 0.53, "hole_barrier_ev": 1.993, "insulator_gap_ev": 3.34, "density_g_cm3": 3.817, "optical_permittivity": 6.034}, "standard_errors_of_sampling": {"electron_barrier_ev": 0.141, "hole_barrier_ev": 0.129, "insulator_gap_ev": 0.097, "density_g_cm3": 0.048, "optical_permittivity": 0.092}, "standard_deviation_between_stacks_ev": 0.389, "with_the_glass_edges_from": {"r2scan": {"electron_barrier_ev": -0.01, "hole_barrier_ev": 1.616}, "hse06": {"electron_barrier_ev": 0.453, "hole_barrier_ev": 2.074}, "dielectric_dependent_pbe0_at_rest": {"electron_barrier_ev": 0.523, "hole_barrier_ev": 2.077}}, "tests_of_the_structures": {"stacks": {"calculated": 10, "passed": 10}, "cells_of_the_glass": {"calculated": 6, "passed": 6}}, "definitions": "The barrier for holes is the channel's valence edge less the insulator's, and that for electrons is the insulator's conduction edge less the channel's. By our own rule, the glass's valence edge passes over one filled level for every 20 anions, which in oxides usually puts it 0.2 to 0.7 eV under the highest, and with nitrogen can put it further. Its conduction edge passes over up to as many empty levels that are spread over fewer than ten atoms.", "run_times": ["r²SCAN and HSE06 on the channel's crystal in our DFT code (8 atoms): 227 s on 16 vCPUs (AMD EPYC).", "melt and quench of the insulator on the channel with PET-MAD, 10 runs (234 atoms): 623 to 1,504 s each on 16 vCPUs (AMD EPYC, Intel Xeon).", "r²SCAN relaxation of the stack in our DFT code, 10 runs (234 atoms): 295 to 646 s each on 16 vCPUs (Intel Xeon).", "melt, quench and vibrations of the glass with PET-MAD, on its energy's gradient, 6 runs (108 atoms): 2,384 to 2,624 s each on 4 vCPUs (Intel Xeon).", "r²SCAN relaxation of the glass in our DFT code, 6 runs (108 atoms): 149 to 499 s each on 16 vCPUs (AMD EPYC).", "levels of the glass in our DFT code, once with HSE06 and twice with dielectric-dependent PBE0, 6 runs (108 atoms): 331 to 683 s each on 16 vCPUs (AMD EPYC, Intel Xeon)."]}